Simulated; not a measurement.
{"formula": "AcPO4", "space_group": "P2_1/c", "property": "refractive index and optical absorption", "method": {"name": "r²SCAN by independent particles, moved to HSE06's gap, without excitons, local fields, phonons or spin–orbit coupling", "program": "dft", "known_error": "In our tests on 54 crystals with direct gaps over 1.2 eV, it missed the refractive index measured below the gap by 3% on average, while Abbe numbers were about a quarter too high, and absorption near the edge was often only half the measured."}, "notes": ["The onsets share the error of HSE06's gap. In our tests on 19 crystals other than halides to which it gave over 6 eV, HSE06 missed the measured gap, mostly an edge of absorption, by 0.65 eV on average, and was usually too narrow.", "The remaining notes are on the crystal's structure and ground state.", "The gap in r²SCAN is typically 20 to 30% too narrow, by our tests."], "caution": "The crystal's structure or ground state is in some doubt; see the notes after the results.", "values": {"refractive_index_at_long_wavelengths": 1.75, "electronic_permittivity": 3.06, "refractive_index_at_589_nm": 1.77, "refractive_index_at_589_nm_by_polarisation": {"along b": 1.75, "nearly perpendicular to the ab plane": 1.76, "at 4° from a": 1.79}, "birefringence_at_long_wavelengths": 0.033, "birefringence_at_589_nm": 0.034, "abbe_number": 74, "onset_of_direct_absorption_at_1_per_μm_eV": 8.26, "onset_above_band_gap_eV": 0.78, "onset_of_direct_absorption_at_10_per_μm_eV": 8.57, "direct_absorption_at_589_nm_per_μm": 0, "efficiency_of_an_ideal_solar_cell_0.5_μm_thick_by_direct_absorption_percent": 0.0}, "structure": {"cell": {"a": 6.679, "b": 7.272, "c": 8.539, "beta": 126.91}, "sites": [["Ac", "4e", 0.1813, 0.1629, 0.2819], ["P", "4e", 0.3043, 0.666, 0.1935], ["O", "4e", 0.1157, 0.6717, 0.6205], ["O", "4e", 0.2006, 0.5121, 0.2498], ["O", "4e", 0.3195, 0.6122, 0.026], ["O", "4e", 0.428, 0.2191, 0.1346]], "relaxed_in": "r²SCAN", "starting_structure": "a guess, made by putting other elements into another crystal's structure, and relaxing or resizing it with learned potentials"}, "ground_state": {"method": "r²SCAN", "program": "dft", "energy_above_hull_meV_per_atom": 0, "magnetic_order": "none"}, "notes_on_the_results": {"notes": ["Every transition is moved up by 1.05 eV, which makes the least direct gap 7.60 eV, as in HSE06. The band gap in HSE06 is 7.48 eV, and without phonons nothing is absorbed between the two.", "The transition across r²SCAN's least direct gap, at Γ, is forbidden or nearly so: its Kane energy 2|p|²/m is under 0.01 eV. The first transition at that point whose mean Kane energy is 1 eV or more lies 1.10 eV higher.", "Direct absorption that is under 1 per μm, but can still matter in a thick piece, begins at the least direct gap of 7.60 eV.", "Some polarisation reaches 1 per μm at 8.22 eV, and at 8.31 eV all of them do, a spread of 0.10 eV. The first polarisation lies nearly perpendicular to the ab plane and the last at 10° from a, 87° apart.", "Up to 15 eV, the mean ε₂, smoothed by 0.1 eV, has peaks of 4.8 at 11.4 eV and 3.7 at 13.4 eV.", "The remaining notes are on the crystal's structure and ground state.", "Learned potentials relaxed some other structures of this formula and put them higher, and DFT didn't calculate them, so one may still be lower."]}, "run_times": {"this_property": ["HSE06 single point with band energies (24 atoms, 20 k-points, bands at 6 k-points): 36 s on 32 vCPUs (Intel Xeon).", "r²SCAN single point with independent-particle optics, 2 runs (24 atoms, 60 k-points): 1.8 min (1 k-point for the optics, 102 empty bands) and 29 min (130 empty bands, k·p interpolation between the k-points) on 4 vCPUs (Intel Xeon).", "Together these used 2.4 vCPU-hours."]}}